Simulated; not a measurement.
{"formula": "Ag2MoI4O14", "space_group": "C2/c", "property": "the band gap in LAK, TASK, mTASK or HLE17, semilocal stand-ins for a hybrid", "method": {"name": "a meta-GGA made for gaps, starting from the crystal as relaxed in r²SCAN", "program": "VASP 6.6.1", "settings": {"functional": "mTASK"}, "run_in": "mTASK", "in_general": "Each meta-GGA is self-consistent on the ground state's structure and magnetic order, without spin–orbit coupling. Against measured gaps, our mean signed errors for s–p semiconductors and for insulators over 4.5 eV were: TASK +0.1 and −0.5 eV, mTASK +0.4 and +0.5, LAK −0.2 and −2.4, HLE17 −0.3 and −1.7, and r²SCAN −0.6 and −2.5. All were low for oxides with empty d shells, and TASK averaged −0.7 in oxides and fluorides. VASP gives the levels, and our own scripts find the band edges. Any check in GPAW calls Libxc through a wrapper of our own for LAK and HLE17, and makes some of its PAW files afresh."}, "structure": {"cell": {"a": 12.571, "b": 5.702, "c": 17.516, "beta": 99.07}, "sites": [["Ag", "8f", 0.1747, -0.0014, 0.4615], ["Mo", "4e", 0, 0.9264, 0.25], ["I", "8f", 0.0435, 0.4134, 0.5886], ["I", "8f", 0.2125, 0.5048, 0.8265], ["O", "8f", 0.0128, 0.151, 0.8592], ["O", "8f", 0.0493, 0.3062, 0.9976], ["O", "8f", 0.1093, 0.1107, 0.2552], ["O", "8f", 0.1146, 0.3707, 0.7491], ["O", "8f", 0.1224, 0.3899, 0.3907], ["O", "8f", 0.1619, 0.2553, 0.5681], ["O", "8f", 0.2362, 0.2547, 0.1213]], "relaxed_in": "r²SCAN", "starting_structure": "a measured one from the Crystallography Open Database"}, "values": {"band_gap_in_mTASK_in_eV": 2.42, "excess_of_the_least_direct_gap_over_the_band_gap_in_mTASK_in_eV": 0.08}, "notes_on_the_results": {"notes": ["Band gap in mTASK, by VASP, on the structure that r²SCAN gave: 2.42 eV, indirect, from the zone-boundary point k = (1, 0, 0) to a point near k = (0, 0.48, 0). The least direct gap is 2.50 eV, at the zone-boundary point k = (1, 0, 0). Here k is in the reciprocal axes of the conventional cell.", "Band gap in r²SCAN itself, by our DFT code in the ground state: 2.12 eV, indirect, from the zone-boundary point k = (1, 0, 0) to a point near k = (0.07, 0.46, −0.01)."]}, "run_times": {"this_calculation": ["VASP, mTASK ground state and band-edge search (42 atoms, 15 k-points): 48 min on 16 vCPUs (Intel Xeon)."]}}